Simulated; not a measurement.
{"formula": "Rh2FeGa", "space_group": "P4/mmm", "property": "electric field gradients and quadrupole couplings", "method": {"name": "r²SCAN", "program": "dft", "known_error": "In our tests on 74 crystals, none a known magnet or with a U, 83 quadrupole couplings lay typically 10% from the measured ones, but small ones can be far off, and in four salts with nearly degenerate d orbitals Fe's Mössbauer splittings were mostly 1.6 to 3 times too large."}, "notes": ["The gradients are for atoms at rest. Vzz is the tensor's principal value of largest size. A coupling is the size of eQVzz/h, for the isotope's tabulated quadrupole moment Q (Stone, IAEA, INDC(NDS)-0833, 2021).", "The gradients are those of the magnetic state, whose order, uneven filling of the orbitals or slight distortion can give a site a gradient or an asymmetry that the structure's symmetry forbids. Where it makes a site's atoms differ, the largest is given. An NQR line leaves out the hyperfine field of that order, which would split it.", "The remaining notes are on the crystal's structure and ground state.", "r²SCAN puts the magnetic metals Cr, Fe and Co too low in energy beside many of their compounds, so one that has been made can seem unstable, most of all where that element is among its competing phases.", "r²SCAN can give a metal moments that are too large, or that the real one lacks, and can choose the wrong order."], "caution": "Some of these results are doubtful; see the notes after them.", "structure": {"cell": {"a": 4.228, "c": 2.988}, "sites": [["Rh", "2e", 0, 0.5, 0.5], ["Fe", "1a", 0, 0, 0], ["Ga", "1c", 0.5, 0.5, 0]], "relaxed_in": "r²SCAN", "starting_structure": "a calculated one from the Open Quantum Materials Database"}, "values": {"sites": {"Rh": {"Vzz_1e21_V_per_m2": 1.13, "asymmetry": 0.91}, "Fe": {"Vzz_1e21_V_per_m2": 1.54, "asymmetry": 0.0}, "Ga": {"Vzz_1e21_V_per_m2": 2.15, "asymmetry": 0.0, "Vzz_axis": "along c", "isotope": "69Ga", "quadrupole_coupling_size_MHz": 8.9, "highest_NQR_line_MHz": 4.45}}}, "ground_state": {"method": "r²SCAN", "program": "dft", "energy_above_hull_meV_per_atom": 21, "magnetic_order": "antiferromagnetic"}, "notes_on_the_results": {"notes": ["By Löwdin's projections, Ga's p orbital along the axis of Vzz holds 0.72 electrons, and the two across it 0.85 each on average. These counts move charge from anions to cations, so they compare only between sites with like neighbours, and to about 0.03 electron. In our tests an imbalance of under 0.2 electron followed the gradient poorly.", "At Rh and Fe, a coarser mesh of k-points may change the gradient by up to a quarter, or by 0.04 × 10²¹ V/m² where it is small.", "Where the asymmetry is near 1, Vzz's sign and axis say little.", "The remaining notes are on the crystal's structure and ground state.", "The crystal lies 21 meV per atom above another structure of this formula, one from the Materials Project in space group Fm-3m."]}, "run_times": {"this_property": ["r²SCAN single point with electric field gradients, 2 runs (8 atoms, spin-polarised): 31 s (1,694 k-points) and 39 s (3,600 k-points) on 16 vCPUs (AMD EPYC).", "r²SCAN single point (8 atoms, 810 k-points, spin-polarised): 64 s on 4 vCPUs (AMD EPYC).", "Together these used 23 vCPU-minutes."]}}